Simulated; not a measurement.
{"formula": "KGaAs2O7", "space_group": "P-1", "property": "electric field gradients and quadrupole couplings", "method": {"name": "r²SCAN", "program": "dft", "known_error": "In our tests on 74 crystals, 83 quadrupole couplings of various elements lay typically 10% from the measured ones, and within 25% four times in five, though small ones can be far off."}, "notes": ["The gradients are for atoms at rest. Vzz is the tensor's principal value of largest size. A coupling is the size of eQVzz/h, for the isotope's tabulated quadrupole moment Q (Stone, IAEA, INDC(NDS)-0833, 2021). A site's number counts its element's sites in the structure's order.", "The remaining notes are on the crystal's structure and ground state.", "The gap in r²SCAN is typically 20 to 30% too narrow, by our tests."], "caution": "Some of these results are doubtful; see the notes after them.", "values": {"sites": {"K1": {"Vzz_1e21_V_per_m2": 3.31, "asymmetry": 0.41, "isotope": "39K", "quadrupole_coupling_size_MHz": 4.82, "highest_NQR_line_MHz": 2.48}, "K2": {"Vzz_1e21_V_per_m2": 3.42, "asymmetry": 0.15, "isotope": "39K", "quadrupole_coupling_size_MHz": 4.99, "highest_NQR_line_MHz": 2.5}, "Ga": {"Vzz_1e21_V_per_m2": 2.76, "asymmetry": 0.2, "isotope": "69Ga", "quadrupole_coupling_size_MHz": 11.4, "highest_NQR_line_MHz": 5.73}, "As1": {"Vzz_1e21_V_per_m2": 12.3, "asymmetry": 0.27, "Vzz_axis": "towards a neighbouring O", "isotope": "75As", "quadrupole_coupling_size_MHz": 92.6, "highest_NQR_line_MHz": 46.8}, "As2": {"Vzz_1e21_V_per_m2": 10.7, "asymmetry": 0.04, "Vzz_axis": "towards a neighbouring O", "isotope": "75As", "quadrupole_coupling_size_MHz": 80.3, "highest_NQR_line_MHz": 40.1}, "O1": {"Vzz_1e21_V_per_m2": 13.9, "asymmetry": 0.29, "isotope": "17O", "quadrupole_coupling_size_MHz": 8.6, "highest_NQR_line_MHz": 2.54}, "O2": {"Vzz_1e21_V_per_m2": 14.7, "asymmetry": 0.33, "isotope": "17O", "quadrupole_coupling_size_MHz": 9.08, "highest_NQR_line_MHz": 2.67}, "O3": {"Vzz_1e21_V_per_m2": 13.5, "asymmetry": 0.85, "isotope": "17O", "quadrupole_coupling_size_MHz": 8.38, "highest_NQR_line_MHz": 2.27}, "O4": {"Vzz_1e21_V_per_m2": 13.5, "asymmetry": 0.44, "isotope": "17O", "quadrupole_coupling_size_MHz": 8.37, "highest_NQR_line_MHz": 2.42}, "O5": {"Vzz_1e21_V_per_m2": 13.8, "asymmetry": 0.39, "isotope": "17O", "quadrupole_coupling_size_MHz": 8.55, "highest_NQR_line_MHz": 2.49}, "O6": {"Vzz_1e21_V_per_m2": 14.6, "asymmetry": 0.12, "isotope": "17O", "quadrupole_coupling_size_MHz": 9.02, "highest_NQR_line_MHz": 2.7}, "O7": {"Vzz_1e21_V_per_m2": 14.6, "asymmetry": 0.31, "isotope": "17O", "quadrupole_coupling_size_MHz": 9.05, "highest_NQR_line_MHz": 2.66}}}, "structure": {"cell": {"a": 6.293, "b": 6.381, "c": 8.195, "alpha": 96.24, "beta": 104.06, "gamma": 103.8}, "sites": [["K", "1a", 0, 0, 0], ["K", "1b", 0, 0, 0.5], ["Ga", "2i", 0.3757, 0.6926, 0.2242], ["As", "2i", 0.1735, 0.4652, 0.8096], ["As", "2i", 0.4829, 0.2457, 0.3343], ["O", "2i", 0.0913, 0.6964, 0.2807], ["O", "2i", 0.208, 0.6513, 0.9788], ["O", "2i", 0.2318, 0.6157, 0.6477], ["O", "2i", 0.3112, 0.3767, 0.2225], ["O", "2i", 0.334, 0.2895, 0.83], ["O", "2i", 0.4272, 0.0025, 0.213], ["O", "2i", 0.4476, 0.2363, 0.5286]], "relaxed_in": "r²SCAN", "starting_structure": "a measured one from the Crystallography Open Database"}, "ground_state": {"method": "r²SCAN", "program": "dft", "energy_above_hull_meV_per_atom": 0, "magnetic_order": "none"}, "notes_on_the_results": {"notes": ["By Löwdin's projections, As1's p orbital along the axis of Vzz holds 0.66 electrons, and the two across it 0.66 each on average; As2's p orbital along the axis of Vzz holds 0.67 electrons, and the two across it 0.66 each on average. These counts move charge from anions to cations, so they compare only between sites with like neighbours, and to about 0.03 electron. In our tests an imbalance of under 0.2 electron followed the gradient poorly.", "Where the asymmetry is near 1, Vzz's sign and axis say little."]}, "run_times": {"this_property": ["r²SCAN single point with electric field gradients (22 atoms, 120 k-points): 11 s on 16 vCPUs (AMD EPYC).", "r²SCAN single point (22 atoms, 120 k-points): 18 s on 16 vCPUs (AMD EPYC).", "Together these used 7.7 vCPU-minutes."]}}